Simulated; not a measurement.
{"formula": "PrCoSb2", "space_group": "P4/nmm", "property": "magnetic ground state among collinear orders", "method": {"name": "r²SCAN", "program": "our DFT code", "known_error": "On metals of V to Ni other than oxides and halides in our tests, it told rightly whether a magnet has a net moment or is an antiferromagnet in 82 of 96, made strong magnets' net moments 14% too large on average, and gave moments to 13 of 22 that have no magnetic order. Its competing phases and elements may have used one too. Put on one zero, their energies agreed within 0.13 meV per atom in nine of ten, but about one magnetic run in fifty ended in another state."}, "notes": ["The moments are spins alone, and a site's is that within a sphere whose radius is about 0.4 of its atom's shortest bond.", "The values with spin–orbit coupling rest on a further run, with no atom moved and the spins started along c. All the others leave it out. That run, and the one without it on the same k-points, are VASP's in r²SCAN, since our DFT code can't add it with our PAW files that hold 4f electrons in the core. VASP's hold them there too.", "Pr is calculated as trivalent, with its 4f electrons held in the core, so their moment and levels are left out. Its PAW file is pslibrary's, regenerated with an added f projector that was set by agreement with VASP.", "r²SCAN puts the magnetic metals Cr, Fe and Co too low in energy beside many of their compounds, so one that has been made can seem unstable, most of all where that element is among its competing phases.", "The ground state's values with spin–orbit coupling are our DFT code's without it, plus the changes that VASP finds in r²SCAN, since our DFT code can't add it with our PAW files that hold 4f electrons in the core.", "r²SCAN can give a metal moments that are too large, or that the real one lacks, and can choose the wrong order."], "caution": "Some of these results are doubtful; see the notes after them.", "values": {"magnetic_order_without_4f_moments": "antiferromagnetic", "kind_of_order_is_decided_in_this_method": true, "net_moment_without_4f_moments_μB_per_formula_unit": 0.0, "site_moments_without_4f_moments_μB": {"Co": [1.41, -1.41]}, "with_spin_orbit": {"sizes_of_spin_moments_without_4f_moments_μB": {"Co": 1.42}}, "without_it_on_the_same_k_points": {"sizes_of_spin_moments_without_4f_moments_μB": {"Co": 1.43}}, "list_of_orders": [{"order": "the ground state's order (spins opposed in 1/4 of the Co–Co pairs at 3.11 Å, half at 4.40 Å and none at 9.91 Å)", "energy_meV_per_magnetic_atom": -6.9}, {"order": "parallel spins", "energy_meV_per_magnetic_atom": 0}, {"order": "spins opposed in none of the Co–Co pairs at 3.11 Å, none at 4.40 Å and all at 9.91 Å", "energy_meV_per_magnetic_atom": 1.4}, {"order": "spins opposed in half of the Co–Co pairs at 3.11 Å, all at 4.40 Å and none at 9.91 Å", "energy_meV_per_magnetic_atom": 40}, {"order": "spins opposed in all of the Co–Co pairs at 3.11 Å, none at 4.40 Å and none at 9.91 Å", "energy_meV_per_magnetic_atom": 148}]}, "structure": {"origin_choice": 2, "cell": {"a": 4.399, "c": 9.953}, "sites": [["Pr", "2c", 0.25, 0.25, 0.2403], ["Co", "2a", 0.75, 0.25, 0], ["Sb", "2b", 0.75, 0.25, 0.5], ["Sb", "2c", 0.25, 0.25, 0.8695]], "relaxed_in": "r²SCAN", "starting_structure": "a calculated one from the Materials Project"}, "ground_state": {"method": "r²SCAN", "program": "our DFT code", "energy_above_hull_meV_per_atom": 88}, "notes_on_the_results": {"notes": ["By their coarse meshes of k-points, the list's energies can be several meV off.", "Spins are opposed in 1/4 of the Co–Co pairs at 3.11 Å and in half at 4.40 Å. The spins form (110) layers 3.1 Å apart, two up and two down.", "This is the lowest state found from ten collinear starts. The list's distances and energies, per Co, are from rougher runs with fewer k-points, on the structure relaxed from parallel spins. With the two compared states relaxed and with the full k-points, this state lies 15.4 meV per Co below parallel spins. The list leaves out further states, from +42 up.", "In its magnetic order, a distortion strains the crystal by up to 0.2% and shifts atoms by up to 0.04 Å, which is averaged out in the structure that is given."]}}